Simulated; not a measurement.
{"formula": "CrVO3", "space_group": "C2", "property": "effective masses", "method": {"name": "r²SCAN+U without spin–orbit coupling or phonons, as the bare bands' conductivity masses, averaged over each edge's carriers at 300 K", "program": "The DFT code and BoltzTraP2 26.3.1"}, "notes": ["A carrier's mass is the harmonic mean over directions.", "The distance to the next band is the least at one k-point, among the states within 0.1 eV of the edge.", "The moments are held in their order, which a real crystal may have lost at 300 K. Another order, even of nearly the same energy, can halve or double a heavy mass.", "These masses can depend strongly on the U, and with the same U two codes differed by a quarter in one of our tests. Real carriers in such a crystal may hop as small polarons, which are left out.", "Coordinates of k are in the reciprocal axes of the conventional cell.", "The remaining notes are on the crystal's structure and ground state.", "In our tests on oxides, the gap in r²SCAN with a U missed measured ones by 0.5 eV on average, and was about as often too wide as too narrow.", "r²SCAN+U can choose the wrong magnetic order, or give one to a crystal that really has none."], "caution": "Some of these results are doubtful; see the notes after them.", "structure": {"cell": {"a": 9.583, "b": 5.006, "c": 8.656, "beta": 106.99}, "sites": [["Cr", "4c", 0.1043, 0, 0.1984], ["Cr", "4c", 0.1462, 0.0049, 0.5491], ["V", "4c", 0.0982, 0.5036, 0.6997], ["V", "4c", 0.1503, 0.4959, 0.0506], ["O", "2a", 0, 0.1854, 0], ["O", "2b", 0, 0.7038, 0.5], ["O", "4c", 0.0019, 0.1553, 0.347], ["O", "4c", -0.0005, 0.6569, 0.1507], ["O", "4c", 0.2518, 0.8528, 0.0986], ["O", "4c", 0.2486, 0.3119, 0.2509], ["O", "4c", 0.251, 0.3519, 0.5975]], "relaxed_in": "r²SCAN+U (U = 1 eV on Cr and 1 eV on V)", "starting_structure": "a calculated one from the Materials Project"}, "values": {"electron_mass_mₑ": 18, "electron_masses_by_direction_mₑ": {"along b": 15, "at 7° from [10−1]": 17, "along [101]": 24}, "electron_density_of_states_mass_mₑ": 16, "effective_density_of_conduction_states_at_300_K_per_cm3": 1.5e+21, "conduction_bottom_at": "near k = (0.07, 0.36, −0.01)", "distance_to_the_next_conduction_band_of_its_spin_eV": 0.13, "hole_mass_mₑ": 7.0, "hole_masses_by_direction_mₑ": {"at 12° from [101]": 5.9, "along b": 6.9, "at 18° from [10−1]": 9.0}, "hole_density_of_states_mass_mₑ": 9.2, "effective_density_of_valence_states_at_300_K_per_cm3": 7e+20, "valence_top_at": "near k = (0.2, 0.06, 0.13)", "distance_to_the_next_valence_band_of_its_spin_eV": 0.05}, "ground_state": {"method": "r²SCAN+U", "program": "dft", "energy_above_hull_meV_per_atom": 7, "magnetic_order": "antiferromagnetic"}, "notes_on_the_results": {"notes": ["The valence band comes within 0.02 eV of its top at a point near k = (0.18, 0.07, 0.15) too.", "The gap of these bands, 1.38 eV, is well under HSE06's, 2.82, but HSE06 can overstate the gaps of such compounds, so either may be the nearer.", "The remaining notes are on the crystal's structure and ground state.", "In rougher runs, whose k-points may differ, another magnetic order lies only 0.5 meV per Cr or V atom above the one that is given, and has a gap in r²SCAN+U that is about 0.4 eV narrower."], "on_the_method": {"known_error": "We have no test on magnets or on bands as narrow as its electrons' and holes', whose masses depend strongly on the functional and the U, and whose real carriers often hop as small polarons."}}, "run_times": {"this_property": ["r²SCAN+U single point with band energies, 5 runs (20 atoms, 240 k-points, spin-polarised): from 84 s (bands at 146 k-points) to 3.8 min (bands at 320 k-points) on 16 vCPUs (Intel Xeon), summing to 13 min.", "BoltzTraP2, band interpolation and Boltzmann transport (20 atoms, 12 bands, 400 irreducible k-points): 6 s on 4 vCPUs (AMD EPYC).", "Together these used 3.5 vCPU-hours."]}}